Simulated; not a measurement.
{"formula": "ZrV2Pd9", "space_group": "R-3m", "property": "relaxed structure and formation energy", "method": {"name": "r²SCAN", "program": "dft", "known_error": "On magnetic metals in our tests, it missed measured formation enthalpies by 0.08 eV per atom and volumes by 2% on average. Its competing phases and elements may have used any of our builds. Put on one zero, their energies agreed within 0.13 meV per atom in nine of ten, but about one magnetic run in fifty ended in another state."}, "notes": ["A learned potential took the relaxation's first steps, and DFT finished it. No distortion of lower symmetry was looked for, except any that an order of spins or orbitals brings, so the crystal may be unstable against one.", "The hull is built from a list of measured and predicted phases of these elements, in the same method. Most of those were relaxed by a learned potential and then loosely by DFT, which in a few left the potential's cell as it was.", "In our tests the cohesive energies of 22 transition metals missed by 0.4 eV per atom on average, and a compound carries its elements' errors in proportion.", "The states at the Fermi level are averaged over about 0.1 eV.", "A label such as Pd1 counts that element's sites, in the structure's order.", "The formation energy is relative to ω-Zr (lower in r²SCAN than its usual form), bcc V and fcc Pd (ferromagnetic in r²SCAN, unlike the real metal; the moments lower that metal by about 10 meV per Pd atom).", "Our list of phases has no other structure of this formula, so none was compared.", "r²SCAN can give a metal moments that are too large, or that the real one lacks, and can choose the wrong order."], "structure": {"cell": {"a": 5.553, "c": 20.357}, "sites": [["Zr", "3a", 0, 0, 0], ["V", "6c", 0, 0, 0.2198], ["Pd", "9e", 0.5, 0, 0], ["Pd", "18h", 0.1667, 0.8333, 0.1119]], "relaxed_in": "r²SCAN", "before_relaxation": {"source": "a calculated one, made by putting other elements into a structure from the Materials Project or the Crystallography Open Database and relaxing it with the learned potential PET-OMat", "space_group": "R-3m", "cell": {"a": 5.577, "c": 20.49}, "sites": [["Zr", "3a", 0, 0, 0], ["V", "6c", 0, 0, 0.2204], ["Pd", "9e", 0.5, 0, 0], ["Pd", "18h", 0.1667, 0.8333, 0.112]]}}, "values": {"formation_energy_eV_per_atom": -0.462, "energy_above_hull_meV_per_atom": 5, "cohesive_energy_eV_per_atom": 4.79, "band_gap_eV": 0.0, "states_at_fermi_level_per_eV_per_atom": 0.56, "unenhanced_sommerfeld_coefficient_mJ_per_K2_per_mol_of_atoms": 1.33, "density_g_per_cm3": 10.55, "volume_Å3_per_atom": 15.1, "magnetic_order": "antiferromagnetic", "kind_of_order_is_decided_in_this_method": true, "net_moment_μB_per_formula_unit": 0.0, "dimensions_of_bonding": 3, "is_polar": false, "nearest_neighbours_Å": {"V–Pd": 2.72, "Pd–Pd": 2.75, "Zr–Pd": 2.78}, "neighbours": {"Zr": "12 Pd (6 at 2.78 and 6 at 2.79 Å) [cuboctahedron]", "V": "12 Pd (3 at 2.72, 6 at 2.78 and 3 at 2.81 Å) [anticuboctahedron]", "Pd1": "8 Pd (4 at 2.78 and 4 at 2.79 Å), 2 Zr at 2.78 Å and 2 V at 2.81 Å [cuboctahedron]", "Pd2": "3 V (1 at 2.72 and 2 at 2.78 Å), 8 Pd (2 at 2.75, 4 at 2.78 and 2 at 2.79 Å) and 1 Zr at 2.79 Å [anticuboctahedron]"}, "shortest_distances_of_other_pairs_Å": {"V–V": 3.87, "Zr–V": 3.95}, "lowest_mixture_of_other_formulas": [{"formula": "VPd3", "space_group": "I4/mmm", "share_of_atoms": 0.667, "formation_energy_eV_per_atom": -0.278, "structure_is_from": "the Materials Project"}, {"formula": "ZrPd3", "space_group": "P6_3/mmc", "share_of_atoms": 0.333, "formation_energy_eV_per_atom": -0.847, "structure_is_from": "the Materials Project"}], "energy_above_that_mixture_meV_per_atom": 5}, "run_times": {"relaxation_and_ground_state": ["The learned potential PET-OMat, first guess at the structure, which DFT may not use (12 atoms): 7 s on 4 vCPUs (AMD EPYC).", "r²SCAN single point, 5 runs (12 atoms): from 12 s (196 k-points, light settings) to 31 s (196 k-points, spin-polarised, light settings) on 4 vCPUs (AMD EPYC), summing to 1.7 min.", "r²SCAN single point, 9 runs (spin-polarised): from 11 s (24 atoms, 98 k-points, light settings) to 59 s (24 atoms, 100 k-points, light settings) on 16 vCPUs (AMD EPYC), summing to 4.8 min.", "r²SCAN relaxation, 3 runs (spin-polarised): from 14 s (12 atoms, 245 k-points, 4 steps) to 89 s (24 atoms, 392 k-points, 5 steps) on 16 vCPUs (AMD EPYC), summing to 2.1 min.", "r²SCAN single point with band energies (24 atoms, 392 k-points, bands at 94 k-points, spin-polarised): 85 s on 16 vCPUs (AMD EPYC).", "Together these used 2.3 vCPU-hours."]}}